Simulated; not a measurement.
{"formula": "C6H4CuN6O2", "space_group": "P2_1/m", "property": "band gap", "method": {"name": "HSE06, without phonons or spin–orbit coupling", "program": "dft", "known_error": "In our tests on nine magnetic oxides of copper, HSE06's gap was always wider than the measured one, by 1.4 eV on average."}, "notes": ["Whether the gap is direct is judged in the zone of the magnetic cell, which is twice as large as the crystal's primitive cell and folds its bands.", "Excitations within a partly filled d shell can absorb light far below this gap.", "The remaining notes are on the crystal's structure and ground state.", "r²SCAN+rVV10 can choose the wrong magnetic order, or give one to a crystal that really has none."], "values": {"band_gap_eV": 3.91, "gap_type": "indirect", "least_direct_gap_eV": 3.96, "sizes_of_the_largest_moments_within_atomic_spheres_μB": {"Cu": 0.73}}, "structure": {"cell": {"a": 5.594, "b": 6.753, "c": 11.638, "beta": 97.75}, "sites": [["Cu", "2e", 0.1129, 0.25, 0.2595], ["C", "2e", 0.5936, 0.25, 0.2067], ["C", "2e", 0.6599, 0.25, 0.3345], ["C", "4f", 0.0477, 0.6475, 0.166], ["C", "4f", 0.1791, 0.6474, 0.3618], ["O", "2e", 0.4934, 0.25, 0.3952], ["O", "2e", 0.8848, 0.25, 0.3736], ["N", "2e", 0.365, 0.25, 0.1567], ["N", "2e", 0.3704, 0.25, 0.0427], ["N", "2e", 0.5969, 0.25, 0.0244], ["N", "2e", 0.7415, 0.25, 0.1263], ["N", "4f", 0.1132, 0.547, 0.2635], ["H", "4f", -0.0079, 0.5647, 0.0876], ["H", "4f", 0.2329, 0.5641, 0.4403]], "relaxed_in": "r²SCAN+rVV10", "starting_structure": "a measured one from the Crystallography Open Database"}, "ground_state": {"method": "r²SCAN+rVV10", "program": "dft", "energy_above_hull_meV_per_atom": 302, "band_gap_eV": 1.71, "magnetic_order": "antiferromagnetic"}, "run_times": {"this_property": ["HSE06 single point with band energies (76 atoms, 8 k-points, bands at 4 k-points, spin-polarised): 2.7 min on 32 vCPUs (AMD EPYC)."]}}